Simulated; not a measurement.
{"formula": "HfZn2", "space_group": "Fd-3m", "property": "relaxed structure and ground state", "method": {"name": "LDA", "program": "dft", "in_general": "The crystal is relaxed with density functional theory in a plane-wave PAW code, using LDA, the local density approximation, with spin. DFT starts from a learned potential's guess (PET-MAD or PET-OMat) where that lies near the starting structure, and from the starting structure too where the guess goes far. A few collinear magnetic orders are tried wherever a moment survives, and the relaxation keeps the starting symmetry unless such an order lowers it. All this is at 0 K, for perfectly ordered crystals, without zero-point energy, spin–orbit coupling, a Hubbard U or long-range dispersion forces.", "caveats": ["Its PAW files were made for PBE, and in tests two programs' LDA formation energies typically differed by 0.01 eV per atom, and by 0.02 in oxides."]}, "caution": "Some of these results are doubtful; see the notes after them.", "values": {"volume_Å3_per_atom": 15.19, "density_g_per_cm3": 11.27, "formation_energy_eV_per_atom": -0.257, "band_gap_eV": 0.0, "magnetic_order": "ferromagnetic", "net_spin_moment_μB_per_formula_unit": 0.19, "largest_atomic_spin_moment_μB": 0.1}, "structure": {"origin_choice": 2, "cell": {"a": 7.143}, "sites": [["Hf", "8a", 0.125, 0.125, 0.125], ["Zn", "16d", 0.5, 0.5, 0.5]], "relaxed_in": "LDA", "starting_structure": "a measured one from the Crystallography Open Database", "before_relaxation": {"space_group": "Fd-3m", "origin_choice": 2, "cell": {"a": 7.32}, "sites": [["Hf", "8a", 0.125, 0.125, 0.125], ["Zn", "16d", 0.5, 0.5, 0.5]]}}, "measured": ["Measured at an unlisted temperature: a = 7.320 Å (Zeitschrift für Naturforschung B 36, 1547, 1981; COD 7221109). The relaxed volume is 7.1% smaller."], "notes_on_the_results": {"notes": ["Relaxed HfZn₂: space group Fd-3m, 6 atoms in the primitive cell, 15.19 Å³ per atom, 11.27 g/cm³", "Neighbours: Hf has 12 Zn at 2.96 Å and 4 Hf at 3.09 Å. Zn has 6 Zn at 2.53 Å and 6 Hf at 2.96 Å [icosahedron].", "Formation energy: −0.257 eV per atom, from hcp Hf (space group P6_3/mmc) and hcp Zn (space group P6_3/mmc).", "Magnetism: undecided, since the lowest states are too close to rank with confidence. The results here are for one of them, which is ferromagnetic, with a net moment of 0.19 μB per formula unit (μ₀M = 0.048 T). The moments within atomic spheres, whose radii are about 0.4 of each atom's shortest bond and so grow with it, are Hf 0.10 μB. DFT often gives a metal weak moments that the real one lacks, so these may not be real.", "This is the lowest state found from six collinear starts. On the structure relaxed from parallel spins, rougher runs with fewer k-points give the states these energies in meV per Hf: parallel, −1.4; no moments, 0. With the full k-points, and relaxed only where that promised a gain, the best other state lies 0.8 meV per Hf higher.", "Band gap (LDA): none, so it is a metal. The density of states at the Fermi level, averaged over about 0.1 eV, is 1.26 per eV per atom. Its spin polarisation is 4%, in favour of the minority spin."]}, "run_times": {"this_calculation": ["LDA single point, 11 runs: from 3 s (6 atoms, 7×7×7 k-mesh, light settings) to 57 s (12 atoms, 216 k-points, spin-polarised, light settings) on 4 vCPUs (Intel Xeon), summing to 3.6 min.", "LDA relaxation (6 atoms, 432 k-points, 4 steps): 16 s on 4 vCPUs (Intel Xeon).", "LDA single point with band energies (6 atoms, 1,024 k-points, bands at 96 k-points, spin-polarised): 36 s on 4 vCPUs (Intel Xeon).", "Together these used 18 vCPU-minutes."]}}